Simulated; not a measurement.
{"formula": "LaAc5P6", "space_group": "C2/m", "property": "electric field gradients and quadrupole couplings", "method": {"name": "r²SCAN+rVV10", "program": "dft", "known_error": "In our tests on 74 crystals, 83 quadrupole couplings of various elements lay typically 10% from the measured ones, and within 25% four times in five, though small ones can be far off."}, "notes": ["The gradients are for atoms at rest. Vzz is the tensor's principal value of largest size. A coupling is the size of eQVzz/h, for the isotope's tabulated quadrupole moment Q (Stone, IAEA, INDC(NDS)-0833, 2021). A site's number counts its element's sites in the structure's order.", "The values leave out spin–orbit coupling."], "caution": "The crystal's structure or ground state is in some doubt; see the notes after the results.", "structure": {"cell": {"a": 7.656, "b": 13.261, "c": 7.657, "beta": 109.48}, "sites": [["La", "2a", 0, 0, 0], ["Ac", "2d", 0, 0.5, 0.5], ["Ac", "4g", 0, 0.3335, 0], ["Ac", "4h", 0, 0.1668, 0.5], ["P", "4i", 0.2456, 0, 0.7532], ["P", "8j", 0.2462, 0.164, 0.2469]], "relaxed_in": "r²SCAN+rVV10", "starting_structure": "a calculated one from the Alexandria database"}, "values": {"sites": {"La": {"Vzz_1e21_V_per_m2": -0.144, "asymmetry": 0.65, "Vzz_axis": "at 54° to its shortest bond (to P)", "isotope": "139La", "quadrupole_coupling_size_MHz": 0.715, "highest_NQR_line_MHz": 0.147}, "Ac1": {"Vzz_1e21_V_per_m2": 5.16, "asymmetry": 0.5}, "Ac2": {"Vzz_1e21_V_per_m2": 1.14, "asymmetry": 0.12}, "Ac3": {"Vzz_1e21_V_per_m2": -2.67, "asymmetry": 0.15}, "P1": {"Vzz_1e21_V_per_m2": 0.47, "asymmetry": 0.58}, "P2": {"Vzz_1e21_V_per_m2": 0.46, "asymmetry": 0.3}}}, "ground_state": {"method": "r²SCAN+rVV10", "program": "dft", "energy_above_hull_meV_per_atom": 6, "magnetic_order": "none"}, "notes_on_the_results": {"notes": ["We haven't compared a gradient at Ac1, Ac2 and Ac3 with measurement, so the known error doesn't cover it.", "The remaining notes are on the crystal's structure and ground state.", "In r²SCAN+rVV10, a gap as narrow as this crystal's is often half the real one, or less."]}, "run_times": {"this_property": ["r²SCAN+rVV10 single point with electric field gradients (12 atoms, 5×5×5 k-mesh): 23 s on 16 vCPUs (Intel Xeon)."]}}